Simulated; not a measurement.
{"formula": "CaAgMoCl6", "space_group": "P-31c", "property": "relaxed structure and formation energy", "method": {"name": "r²SCAN+U+rVV10 (U = 2.7 eV on Mo)", "program": "dft", "known_error": "On oxides and halides with a U in our tests, it missed measured formation enthalpies by 0.03 eV per atom and volumes by 2% on average. Its competing phases and elements may have used any of our builds. Put on one zero, their energies agreed within 0.13 meV per atom in nine of ten, but about one magnetic run in fifty ended in another state."}, "notes": ["A learned potential took the relaxation's first steps, and DFT finished it. No distortion of lower symmetry was looked for, except any that an order of spins or orbitals brings, so the crystal may be unstable against one.", "The hull is built from a list of measured and predicted phases of these elements, in the same method. Most of those were relaxed by a learned potential and then loosely by DFT, which in a few left the potential's cell as it was.", "The energies of the metals with a U, and of O₂, F₂ and Cl₂, each have a shift that is fitted to measured formation enthalpies.", "The formation energy is relative to fcc Ag, fcc Ca, Mo's fitted energy and Cl₂'s fitted energy.", "Our list of phases has no other structure of this formula, so none was compared.", "r²SCAN+U+rVV10 can choose the wrong magnetic order, or give one to a crystal that really has none."], "caution": "Some of these results are doubtful; see the notes after them.", "values": {"formation_energy_eV_per_atom": -1.61, "energy_above_hull_meV_per_atom": 19, "band_gap_eV": 3.09, "gap_is_direct": false, "least_direct_gap_eV": 3.17, "density_g_per_cm3": 3.43, "volume_Å3_per_atom": 24.59, "magnetic_order": "ferromagnetic", "kind_of_order_is_decided_in_this_method": false, "net_moment_μB_per_formula_unit": 3.0, "dimensions_of_bonding": 3, "is_polar": false, "nearest_neighbours_Å": {"Mo–Cl": 2.48, "Ca–Cl": 2.71, "Ag–Cl": 2.74}, "neighbours": {"Ag": "6 Cl at 2.74 Å [AgCl₆ octahedron, angles 86 to 94°]", "Ca": "6 Cl at 2.71 Å [CaCl₆ octahedron, angles 81 to 95°]", "Mo": "6 Cl at 2.48 Å [MoCl₆ octahedron]", "Cl": "1 Mo at 2.48 Å, 1 Ca at 2.71 Å and 1 Ag at 2.74 Å"}, "shortest_distances_of_other_pairs_Å": {"Ca–Mo": 3.82}, "lowest_mixture_of_other_formulas": [{"formula": "MoCl3", "space_group": "P-31c", "share_of_atoms": 0.444, "formation_energy_eV_per_atom": -1.309, "structure_is_from": "the Materials Project"}, {"formula": "CaCl2", "space_group": "Pbca", "share_of_atoms": 0.333, "formation_energy_eV_per_atom": -2.734, "structure_is_by_analogy": true}, {"formula": "AgCl", "space_group": "Fm-3m", "share_of_atoms": 0.222, "formation_energy_eV_per_atom": -0.617, "structure_is_from": "the Materials Project"}], "energy_above_that_mixture_meV_per_atom": 19}, "structure": {"cell": {"a": 6.622, "c": 11.656}, "sites": [["Ag", "2b", 0, 0, 0], ["Ca", "2c", "1/3", "2/3", 0.25], ["Mo", "2d", "2/3", "1/3", 0.25], ["Cl", "12i", 0.0275, 0.3617, 0.6269]], "relaxed_in": "r²SCAN+U+rVV10 (U = 2.7 eV on Mo)", "before_relaxation": {"source": "a calculated one from the Alexandria database", "space_group": "P-31c", "cell": {"a": 6.68, "c": 12.002}, "sites": [["Ag", "2b", 0, 0, 0], ["Ca", "2c", "1/3", "2/3", 0.25], ["Mo", "2d", "2/3", "1/3", 0.25], ["Cl", "12i", 0.0314, 0.3665, 0.6302]]}}, "notes_on_the_results": {"notes": ["The lowest orders that were compared lie within 1 meV per magnetic atom of each other, so in this method the crystal would order only below about 10 K, if at all, unless other pairs of spins couple more strongly.", "Through its 6 Cl, Ag shares corners with 6 Ca and 6 Mo. Through its 6 Cl, Ca shares edges with 3 Mo, and corners with 6 Ag. Through its 6 Cl, Mo shares edges with 3 Ca, and corners with 6 Ag.", "The CaCl₂ in the mixture lies 10 meV per atom below a measured form, which is in space group Pnnm (COD 1011280).", "The magnetic order is undecided, since the lowest states are too close to rank with confidence.", "The gap depends on the order: in r²SCAN+U+rVV10 and on the same k-points, another state, with opposed spins and no net moment, has a gap that is 0.15 eV wider.", "Occupations of the d shells' natural orbitals, out of 1 for each spin, with U = 2.7 eV on Mo: Mo, majority 0.99 × 3, 0.35 × 2 and minority 0.28 × 2, 0.10 × 3.", "The band gap is indirect, from a point near k = (0.16, 0.16, 0.3) to a point near k = (0.67, −0.33, 0.3). Both edges of the gap belong to the majority spin. The least direct gap within one spin lies at a point near k = (0.59, −0.28, 0.39). Here k is in the reciprocal axes of the conventional cell.", "The gap in r²SCAN+U+rVV10 may be too narrow, but a U on Mo or W can also open a gap in a crystal that is really a metal."]}, "run_times": {"relaxation_and_ground_state": ["The learned potential PET-MAD, first guess at the structure, which DFT may not use (18 atoms): 9 s on 4 vCPUs (Intel Xeon).", "r²SCAN+U+rVV10 single point, 4 runs (18 atoms, spin-polarised): from 29 s to 35 s (both of those: 18 k-points, light settings) on 4 vCPUs (Intel Xeon), summing to 2.2 min.", "r²SCAN+U+rVV10 single point, 6 runs (spin-polarised): from 20 s (36 atoms, 16 k-points, light settings) to 91 s (36 atoms, 72 k-points) on 16 vCPUs (Intel Xeon), summing to 3.5 min.", "r²SCAN+U+rVV10 relaxation (18 atoms, 32 k-points, spin-polarised, 6 steps): 14 s on 16 vCPUs (Intel Xeon).", "r²SCAN+U+rVV10 single point (18 atoms, 18 k-points, light settings): 30 s on 4 vCPUs (Intel Xeon).", "r²SCAN+U+rVV10 single point with band energies, 3 runs (18 atoms, 144 k-points, spin-polarised): from 29 s (bands at 41 k-points) to 59 s (bands at 53 k-points) on 16 vCPUs (Intel Xeon), summing to 2.0 min.", "Together these used 1.7 vCPU-hours."]}}